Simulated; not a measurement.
{"formula": "GdCo2B2", "space_group": "I4/mmm", "property": "optical response and colour of a metal", "method": {"name": "r²SCAN", "program": "dft", "known_error": "In our tests on 21 metals, its reflectance near 633 nm missed the measured one by 4 percentage points in the median, but by 19 to 28 in copper, TiN and AuAl₂, and in an earlier test by 38 in VN."}, "notes": ["The spectrum is that of independent particles, without local fields or spin–orbit coupling. The free electrons' damping isn't calculated, but taken as 0.1 eV. The transitions between bands are smeared by 0.1 eV, and their lifetimes, which would smooth peaks and dips, are left out.", "A reflectance is a flat surface's at normal incidence, and the colour is that of its mirror reflection in daylight. They and ε are means over polarisations. The film is free-standing and has that mean ε, and the sunlight is AM1.5G. The sphere is far smaller than the wavelength, and a value for a range is a mean over photon energy.", "These are the figures of the magnetic order that is given, and can change much with that order. The plasma energy and colour can be far off if the moments are false. r²SCAN misplaces the f levels of Gd, so the transitions from or to them are unreliable.", "The lowest plasmon is taken as the first energy at which ε₁ rises through zero with an ε₂ under 2, or under 5 if that zero is sharp. The strongest peak of energy loss can lie far higher. Over 8 eV ε₁ often grazes zero, so the plasmon can be many eV wide, and another zero could have counted. Its energy hasn't been tested against measurement.", "The remaining notes are on the crystal's structure and ground state.", "r²SCAN can choose the wrong magnetic order in a metal."], "caution": "The crystal's structure or ground state is in some doubt; see the notes after the results.", "values": {"unscreened_plasma_energy_of_free_electrons_eV": 4.24, "least_unscreened_plasma_energy_over_polarisations_eV": 3.74, "polarisation_of_plasmon_and_onset": "along c", "lowest_plasmon_eV": 14.41, "interband_onset_eV": null, "reflectance_percent": {"450 nm": 40, "550 nm": 46, "633 nm": 48, "650 nm": 49}, "permittivity_at_633_nm": {"ε1": 2.9, "ε2": 17}, "interband_ε2": {"0.5 eV": 15, "0.75 eV": 20, "1 eV": 26, "1.25 eV": 24, "1.5 eV": 18, "2 eV": 17, "3 eV": 9.8, "5 eV": 8.1}, "colour_CIELAB": {"L*": 73, "a*": 1, "b*": 7, "C*": 7}, "sunlight_absorbed_by_an_opaque_piece_percent": 48, "daylight_through_a_10_nm_film_percent": 31, "width_of_hyperbolic_range_eV": 0.0, "absorption_of_a_small_sphere_in_water_um2_per_um3": {"400 to 700 nm": 18, "700 to 1350 nm": 6.3}, "mean_interband_ε2_from_800_to_2500_nm": 22}, "structure": {"cell": {"a": 3.54, "c": 9.572}, "sites": [["Gd", "2a", 0, 0, 0], ["Co", "4d", 0, 0.5, 0.25], ["B", "4e", 0, 0, 0.3421]], "relaxed_in": "r²SCAN", "starting_structure": "a calculated one from the Materials Project"}, "ground_state": {"method": "r²SCAN", "program": "dft", "energy_above_hull_meV_per_atom": 0, "magnetic_order": "ferromagnetic", "kind_of_order_is_decided_in_this_method": false}, "notes_on_the_results": {"notes": ["The free electrons' plasma energy is 4.24 eV (3.7 across c and 5.1 along c). The plasmon is given for light polarised along c, where the crystal conducts best. That polarisation's ε₁ first rises through zero at 2.17 eV, but with an ε₂ of 7.4 that is too damped to count as a plasmon. The lowest zero that is sharp, or has little loss, is the plasmon at 14.41 eV.", "Up to 8 eV, the mean ε₂ of the transitions between bands has a local peak of 26 at 1.0 eV. For light polarised along c, the ε₂ of the transitions between bands is already over 1 at 0.3 eV, the lowest energy that is looked at, so no onset is given. A clear window, in which it stays under 1 just above the plasmon, is looked for only where the plasmon lies under 5 eV.", "At 633 nm, by axis, ε is 5.0 + 22i across c and −1.5 + 7.1i along c. Depending on the polarisation, it reflects 52% across c and 42% along c, a contrast of 10 points.", "The absorption of a small sphere of it in water has no strong, clear peak between 0.5 and 5 eV, but rises to 61 μm² per μm³ by 5 eV. The sphere's plasmon needs ε₁ near −3.5 and a small ε₂.", "From 0.66 eV to 2.16 eV, ε₁ is negative for one polarisation and positive for another, and that is the widest of several such stretches. But to count as hyperbolic it has to be larger in size than ε₂ in both, and no such range is 0.05 eV wide. Within that stretch it comes nearest at 0.91 eV, where ε is 11 + 26i across c and −15 + 34i along c.", "The remaining notes are on the crystal's structure and ground state.", "Learned potentials relaxed some other structures of this formula and put them higher, and DFT didn't calculate them, so one may still be lower.", "The magnetic order is undecided, since the lowest states are too close to rank with confidence."]}, "run_times": {"this_property": ["r²SCAN single point with independent-particle optics (5 atoms, 2,304 k-points, 42 empty bands, spin-polarised): 5.9 min on 4 vCPUs (AMD EPYC)."]}}